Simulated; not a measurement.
{"formula": "SrPuN2", "space_group": "R-3m", "property": "orbital make-up of the electronic states", "method": {"name": "r²SCAN, with Löwdin's projections of the states", "program": "our DFT code", "known_error": "In our tests on 61 crystals, our DFT code and VASP agreed within 0.05 eV on a centre and 1 point on a share nine times in ten, but another choice of orbitals often changes a share by 10 to 60% of itself, and typically moves a centre by 0.1 eV, or by 0.3 for an early metal's d and 0.7 for a metal's p."}, "notes": ["Our DFT code projects the states on free atoms' orbitals, made orthogonal by Löwdin's method, and our own script averages over energy, so counts and shares are approximate.", "A shell's centre is the mean energy of the middle 80% of its filled states, over all its element's atoms, and its marks are the means around their 10% and 90% points. Its count includes its share of the bonds, so a formally empty shell has one too.", "What a shell has below the lowest energy that is counted, as in the 2s bands of N, O and F, is left out, so its count can be short.", "Energies are from the valence-band top, and states are counted down to −12 eV. A shell may have gaps between its marks, so its centre is a mean and needn't be a level. Weight in a distant band can pull a mark far out, and the centre too.", "In reality the 5f states of Pu are much changed by spin–orbit coupling and by correlation, which are left out, so their figures are only a rough guide.", "The shares of the highest filled and the lowest empty state are means over any states that are degenerate with them. Those within 0.3 eV can differ, since a flatter band nearby can outweigh that state.", "The rest of the states lies in shells that aren't named, such as most elements' outer s, or in no orbital, as between the atoms. Most metals' empty p shells aren't projected on, so their neighbours' counts and shares take in part of that weight.", "The empty d shell of Sr is projected on for the shares, and not for the counts.", "The d shells of Sr and Pu are wide enough to take in part of the neighbours' states, so their weight in the filled states can be too high.", "The remaining notes are on the crystal's structure and ground state.", "A partly filled 5f shell has several states in r²SCAN, and a calculation can end in one that is up to 0.1 eV per atom above the lowest, with another gap and another ranking of the magnetic orders.", "r²SCAN puts the filled 5f levels of plutonium too high and the empty ones too low, so the real gap may be much wider than r²SCAN's.", "With spin–orbit coupling a gap in r²SCAN is usually too narrow, so it needn't be nearer the real one than the gap without.", "r²SCAN can choose the wrong magnetic order, or give one to a crystal that really has none."], "caution": "The crystal's structure or ground state is in some doubt; see the notes after the results.", "structure": {"cell": {"a": 3.592, "c": 17.732}, "sites": [["Sr", "3a", 0, 0, 0], ["Pu", "3b", 0, 0, 0.5], ["N", "6c", 0, 0, 0.2336]], "relaxed_in": "r²SCAN", "starting_structure": "a calculated one from the Alexandria database"}, "values": {"filled_shells": {"Pu 6d": {"electrons_per_atom": 1.7, "centre_eV": -2.77, "lower_mark_eV": -3.9, "upper_mark_eV": -1.3}, "Pu 5f": {"electrons_per_atom": 5.0, "centre_eV": -1.23, "lower_mark_eV": -2.6, "upper_mark_eV": -0.5}, "N 2p": {"electrons_per_atom": 4.1, "centre_eV": -2.42, "lower_mark_eV": -3.6, "upper_mark_eV": -1.2}}, "shares_within_0.3_eV_of_the_valence_band_top_percent": {"Pu 5f": 71, "N 2p": 18, "Sr 4d": 6, "Pu 6d": 3, "the rest": 3}, "shares_within_0.3_eV_of_the_conduction_band_bottom_percent": {"Pu 5f": 75, "Sr 4d": 11, "Pu 6d": 7, "N 2p": 6, "the rest": 1}, "shares_of_the_highest_filled_state_percent": {"Pu 5f": 82, "N 2p": 16, "the rest": 2}, "shares_of_the_lowest_empty_state_percent": {"Sr 4d": 57, "Pu 6d": 36, "N 2p": 5, "the rest": 2}, "other_spins_edge_below_the_valence_band_top_eV": 1.14, "other_spins_edge_above_the_conduction_band_bottom_eV": 0.44, "top_and_bottom_have_opposite_spins": false}, "ground_state": {"method": "r²SCAN", "program": "our DFT code", "energy_above_hull_meV_per_atom": 0, "magnetic_order": "ferromagnetic"}, "notes_on_the_results": {"notes": ["The remaining notes are on the crystal's structure and ground state.", "The ground state's moments on plutonium are the spins alone, without the orbital moments that spin–orbit coupling brings. The real moments on plutonium, and their order, may be quite different, or they may vanish.", "The gap depends on the magnetic order: on the k-points of the final runs in r²SCAN, an order with opposed spins at +5.5 meV per Pu has a gap about 0.4 eV wider than the given order's."]}, "run_times": {"this_property": ["Our DFT code, r²SCAN single point with density of states, 2 runs (4 atoms, 10×10×10 k-mesh, 18×18×18 k-mesh for the density of states, spin-polarised): 10 to 15 s each on 16 vCPUs (AMD EPYC).", "Of these, the runs added for the analysis of the shells (methods run: r²SCAN) used 4.0 vCPU-minutes.", "Of these, the runs added for the analysis of the band edges (methods run: r²SCAN) used 2.7 vCPU-minutes.", "A calculation may also rest on runs that weren't added for it."]}}